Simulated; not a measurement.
{"property": "core-level binding energies and their shifts (XPS)", "surface": "bare Ir(111)", "species": "What this step leaves on the surface.", "step": "Dissociative adsorption, on bare Ir(111): Ta(NMe₂)₅ dissociates at its bond to NMe₂", "equation": "Ta(NMe₂)₅ → Ta(NMe₂)₄* + NMe₂*", "notation": "A star marks what is bound to the surface. NMe₂ is dimethylamido.", "molecules": ["Ta(NMe₂)₅, pentakis(dimethylamido)tantalum (PDMAT)"], "structure_from": "r²SCAN+rVV10 in our DFT code relaxed it, after a search with a learned potential. In that functional the step's energy is -3.23 eV, where a negative one is downhill. That doesn't show that the step occurs, and the product may have lower forms.", "series": ["Core levels after a step on several surfaces: Ta(NMe₂)₅ dissociates at its bond to NMe₂, changing the surface", "Core levels after a step on bare Ir(111): TaL₅ dissociates at its bond to L, changing the ligand L"], "slab": "The slab was cut from the bulk crystal, with 4 atomic layers. The lowest 2 are held at the bulk's places. Here its cell has 64 Ir, Ta, 10 C, 5 N and 30 H in all, on 1.02 nm², which makes 0.98 of the added species per nm².", "definition": "A binding energy is the energy that takes one electron out of that atom's core shell, with the other electrons relaxed and the nuclei held, as in the main line of an X-ray photoelectron spectrum (XPS). It counts from the Fermi level. For a shift from a gas, the clean face's work function is added. A shift is this line less the other, so that a positive one is a higher binding energy. Its initial-state part is the change in the depth of the shell's Kohn–Sham level without a hole, and its final-state part is the rest, which is negative where the hole is better screened. Satellites, multiplets and vibrations are left out.", "method": "Plane-wave PAW DFT in VASP 6.6.1, in r²SCAN, RPBE and PBEsol, all on that one structure, with a cutoff of 450 eV, real-space projectors, Gaussian smearing of 0.15 eV, a shifted 3×3 mesh, and the Coulomb kernel cut off across the vacuum. The PAW files are Ir, Ta_pv, C, N_GW and H. Each energy is the difference of two self-consistent total energies, with and without the hole (ΔSCF). The hole is spherical and has no spin, and the rest of the core is frozen. The runs have no spin. The electron goes to the Fermi level. Our own classical correction, for a charge and its mirror image with the calculated dipole, takes out the repulsion of the hole's periodic images. Charges are Bader's, from critic2, and count the hole's own. They're only a rough guide to a shift, since a hole makes its atom's basin swell, and the border between two atoms of one element moves easily. So a species' gain of Bader electrons overstates what the hole draws from the slab, most of all where its atom is bonded to the surface. A bond here is a distance within about 0.4 Å of the sum of two covalent radii.", "scale": "The calculation gives only differences, so each functional is made to match one measured line of each element, which no shift depends on: Ta 4f7/2 at 21.6 eV from the Fermi level in tantalum (as given by the X-Ray Data Booklet); N 1s at 405.52 eV in NH3 gas (as given by Jana and Herbert, 2023); C 1s at 290.84 eV in CH4 gas (as given by Wang and Chong, 2025); Ir 4f7/2 at 60.8 eV from the Fermi level in iridium (as given by the X-Ray Data Booklet).", "known_errors": "Our lab check was on faces of metals, clean and with atoms or small molecules. r²SCAN missed 19 measured shifts of the substrate's own top atoms by 0.07 eV on average, or 20% of their mean size (RPBE by 0.06 eV and PBEsol by 0.06 eV), and by 0.1 at most, and had the right sign in 15 of the 15 of 0.2 eV or more. It missed 34 binding energies by 0.20 eV on average, or 0.05% (RPBE by 0.26 eV and PBEsol by 0.27 eV), and by 0.7 at most. In a change of those from one species or surface to another it missed by 0.29 eV, or 23% of the changes' mean size. That met our own marks. It had no case like this one, with such a species on this sort of substrate, so these values' errors may be larger. A transition metal's own line in a compound is less sure: r²SCAN missed 6 measured shifts of Ti, Cr, Fe and Co between gases by 0.45 eV on average, or 18% (HSE06 by 0.30 eV). The scale of Ta is set in a metallic crystal, and carries over to other materials less well. On such scales r²SCAN's binding energies of gases were off from measurements by -0.1 to +0.1 eV for Sn, -1.2 to -0.3 eV for Ti, -1.1 to -0.3 eV for Cr, +0.3 to +0.4 eV for Fe and +0.2 to +0.9 eV for Co (at most 0.3%), and no other element was tested. A distance between such a line and another element's has that error too, and shifts between like compounds should be surer. On the molecules by which we chose the PAW files, r²SCAN's shifts differed on average from those of all-electron PySCF, whose whole core relaxes, by 0.19 eV for Ta (6%; 3 molecules; 0.07 eV in the final-state part alone), 0.04 eV for N (1%; 8 molecules; 0.02 eV in the final-state part alone) and 0.05 eV for C (1%; 10 molecules; 0.03 eV in the final-state part alone). No all-electron calculation has tested the frozen core of Ir. In tests on Al, Cu or Ru, a line moved by 0.02 eV on average and 0.07 at most with the holes twice as far apart, at the same coverage (6 holes, in PBEsol); by 0.01 eV on average and 0.02 at most with a finer k-mesh (6 holes, in PBEsol); by 0.04 eV on average and 0.14 at most with a cutoff of 600 eV and exact projectors (6 holes, in r²SCAN). At the top of a tall species the holes' distance moved one by 0.11 eV. No thicker slab of a metal was tested. No shift of a surface species from a free molecule was checked against measurements, and such a one also has the error of the face's vacuum level. The lines are for this coverage, and include the field of the species in the other cells. In three PBEsol tests outside metals, a quarter of the coverage moved a line by 0.14 to 0.37 eV, or 14 to 27% of the species' change to the vacuum level. A line also depends on its structure: bonds 0.02 Å shorter moved one molecule's Hf 4f by 0.22 eV.", "substrate": {"about": "Its own lines are of a hole in a supercell of 64 atoms of the bulk crystal, at the slab's calculated lattice. The scales' crystals have lattices of their own, so even a pure metal's line can differ a little from the one that sets its scale.", "binding_energy_eV": {"Ir 4f7/2": {"r²SCAN": 60.81, "RPBE": 60.81, "PBEsol": 60.81}}, "clean_face's_work_function_eV": {"r²SCAN": 5.56, "RPBE": 5.35, "PBEsol": 5.64}, "work_function_with_the_species_in_r²SCAN_eV": 3.37}, "lines": [{"line": "Ta 4f7/2", "atom": "Ta1", "which_is": "Ta in C8H24N4Ta, bonded to 4 N, and to 2 Ir of the surface", "atoms_like_it_with_itself": 1, "bond_lengths_ang": {"N": [2.02, 2.02, 2.26, 2.31], "surface Ir": [2.66, 2.7]}, "height_over_the_clean_face's_outermost_heavy_atom_ang": 2.4, "binding_energy_eV": {"r²SCAN": 24.19, "RPBE": 23.94, "PBEsol": 23.84}, "shifts": [{"from": "free Ta(NMe2)5's Ta bonded to 5 N", "eV": {"r²SCAN": 0.38, "RPBE": 0.28, "PBEsol": 0.59}, "initial-state_part_in_r²SCAN_eV": 2.8, "final-state_part_in_r²SCAN_eV": -2.42}], "in_r²SCAN": {"bader_charge_without_and_with_the_hole_e": [2.31, 1.84], "species'_gain_of_bader_electrons_with_the_hole": 1.15, "correction_for_the_hole's_images_already_included_eV": 0.0}}, {"line": "N 1s", "atom": "N2", "which_is": "N in C2H6N, bonded to 2 C, and to Ir of the surface", "atoms_like_it_with_itself": 1, "bond_lengths_ang": {"C": [1.44, 1.44], "surface Ir": [1.97]}, "height_over_the_clean_face's_outermost_heavy_atom_ang": 2.1, "binding_energy_eV": {"r²SCAN": 397.48, "RPBE": 397.56, "PBEsol": 397.76}, "shifts": [{"from": "free Ta(NMe2)5's N bonded to 2 C and Ta (the mean of 5 such atoms, at 402.88 eV in r²SCAN, which lie from 402.74 to 403.32)", "eV": {"r²SCAN": 0.16, "RPBE": 0.08, "PBEsol": 0.35}, "initial-state_part_in_r²SCAN_eV": 3.15, "final-state_part_in_r²SCAN_eV": -2.99}], "in_r²SCAN": {"bader_charge_without_and_with_the_hole_e": [-1.07, -1.12], "species'_gain_of_bader_electrons_with_the_hole": 0.81, "correction_for_the_hole's_images_already_included_eV": 0.0}}, {"line": "C 1s", "atom": "C3", "which_is": "C in C2H6N, bonded to 3 H and N", "atoms_like_it_with_itself": 2, "bond_lengths_ang": {"H": [1.09, 1.09, 1.11], "N": [1.44]}, "height_over_the_clean_face's_outermost_heavy_atom_ang": 2.8, "binding_energy_eV": {"r²SCAN": 284.91, "RPBE": 284.92, "PBEsol": 284.92}, "shifts": [{"from": "free Ta(NMe2)5's C bonded to 3 H and N", "eV": {"r²SCAN": -0.2, "RPBE": -0.32, "PBEsol": -0.08}, "initial-state_part_in_r²SCAN_eV": 2.1, "final-state_part_in_r²SCAN_eV": -2.3}], "in_r²SCAN": {"bader_charge_without_and_with_the_hole_e": [0.36, -0.75], "species'_gain_of_bader_electrons_with_the_hole": 0.68, "range_of_the_like_atoms'_initial-state_shifts_from_this_one_eV": [0.0, 0.06], "correction_for_the_hole's_images_already_included_eV": -0.01}}, {"line": "N 1s", "atom": "N4", "which_is": "N in C8H24N4Ta, bonded to 2 C and Ta, and to Ir of the surface", "atoms_like_it_with_itself": 2, "bond_lengths_ang": {"C": [1.47, 1.47], "Ta": [2.31], "surface Ir": [2.13]}, "height_over_the_clean_face's_outermost_heavy_atom_ang": 2.3, "binding_energy_eV": {"r²SCAN": 398.22, "RPBE": 398.29, "PBEsol": 398.45}, "shifts": [{"from": "free Ta(NMe2)5's N bonded to 2 C and Ta (the mean of 5 such atoms, at 402.88 eV in r²SCAN, which lie from 402.74 to 403.32)", "eV": {"r²SCAN": 0.9, "RPBE": 0.81, "PBEsol": 1.04}, "initial-state_part_in_r²SCAN_eV": 3.16, "final-state_part_in_r²SCAN_eV": -2.26}], "in_r²SCAN": {"bader_charge_without_and_with_the_hole_e": [-1.13, -1.15], "species'_gain_of_bader_electrons_with_the_hole": 0.74, "range_of_the_like_atoms'_initial-state_shifts_from_this_one_eV": [0.0, 0.22], "correction_for_the_hole's_images_already_included_eV": -0.01}}, {"line": "N 1s", "atom": "N5", "which_is": "N in C8H24N4Ta, bonded to 2 C and Ta", "atoms_like_it_with_itself": 2, "bond_lengths_ang": {"C": [1.44, 1.45], "Ta": [2.02]}, "height_over_the_clean_face's_outermost_heavy_atom_ang": 4.1, "doubt": "The hole draws much of an electron from the slab, although it lies over 4 Å above the surface. That state may be weak in a spectrum, whose main line would then lie higher.", "binding_energy_eV": {"r²SCAN": 397.89, "RPBE": 397.93, "PBEsol": 398.1}, "shifts": [{"from": "free Ta(NMe2)5's N bonded to 2 C and Ta (the mean of 5 such atoms, at 402.88 eV in r²SCAN, which lie from 402.74 to 403.32)", "eV": {"r²SCAN": 0.57, "RPBE": 0.45, "PBEsol": 0.69}, "initial-state_part_in_r²SCAN_eV": 2.36, "final-state_part_in_r²SCAN_eV": -1.79}], "in_r²SCAN": {"bader_charge_without_and_with_the_hole_e": [-1.25, -1.18], "species'_gain_of_bader_electrons_with_the_hole": 0.83, "range_of_the_like_atoms'_initial-state_shifts_from_this_one_eV": [0.0, 0.15], "correction_for_the_hole's_images_already_included_eV": -0.06}}, {"line": "C 1s", "atom": "C6", "which_is": "C in C8H24N4Ta, bonded to 3 H and N", "atoms_like_it_with_itself": 8, "bond_lengths_ang": {"H": [1.09, 1.09, 1.1], "N": [1.47]}, "height_over_the_clean_face's_outermost_heavy_atom_ang": 2.8, "binding_energy_eV": {"r²SCAN": 284.9, "RPBE": 284.91, "PBEsol": 284.87}, "shifts": [{"from": "free Ta(NMe2)5's C bonded to 3 H and N", "eV": {"r²SCAN": -0.2, "RPBE": -0.33, "PBEsol": -0.14}, "initial-state_part_in_r²SCAN_eV": 2.0, "final-state_part_in_r²SCAN_eV": -2.2}], "in_r²SCAN": {"bader_charge_without_and_with_the_hole_e": [0.3, -0.8], "species'_gain_of_bader_electrons_with_the_hole": 0.61, "range_of_the_like_atoms'_initial-state_shifts_from_this_one_eV": [-0.22, 0.28], "correction_for_the_hole's_images_already_included_eV": -0.02}}, {"line": "Ir 4f7/2", "atom": "Ir7", "which_is": "surface Ir bonded to 9 Ir, and to Ta of the species", "atoms_like_it_with_itself": 2, "bond_lengths_ang": {"Ir": "2.71 to 2.79", "species Ta": [2.7]}, "height_over_the_clean_face's_outermost_heavy_atom_ang": 0.1, "binding_energy_eV": {"r²SCAN": 60.28, "RPBE": 60.28, "PBEsol": 60.29}, "shifts": [{"from": "the substrate's own line", "eV": {"r²SCAN": -0.53, "RPBE": -0.52, "PBEsol": -0.52}, "initial-state_part_in_r²SCAN_eV": -0.64, "final-state_part_in_r²SCAN_eV": 0.11}], "in_r²SCAN": {"bader_charge_without_and_with_the_hole_e": [-0.39, -0.51], "range_of_the_like_atoms'_initial-state_shifts_from_this_one_eV": [0.0, 0.06], "correction_for_the_hole's_images_already_included_eV": 0.0}}, {"line": "Ir 4f7/2", "atom": "Ir8", "which_is": "surface Ir bonded to 9 Ir, and to N of the species", "atoms_like_it_with_itself": 3, "bond_lengths_ang": {"Ir": "2.72 to 2.78", "species N": [2.13]}, "height_over_the_clean_face's_outermost_heavy_atom_ang": 0.1, "binding_energy_eV": {"r²SCAN": 60.7, "RPBE": 60.7, "PBEsol": 60.7}, "shifts": [{"from": "the substrate's own line", "eV": {"r²SCAN": -0.11, "RPBE": -0.11, "PBEsol": -0.1}, "initial-state_part_in_r²SCAN_eV": -0.21, "final-state_part_in_r²SCAN_eV": 0.1}], "in_r²SCAN": {"bader_charge_without_and_with_the_hole_e": [0.14, -0.02], "range_of_the_like_atoms'_initial-state_shifts_from_this_one_eV": [-0.01, 0.23], "correction_for_the_hole's_images_already_included_eV": 0.0}}], "agreement_of_the_functionals": {"shifts_whose_sign_they_agree_on": 6, "shifts_whose_sign_they_disagree_on": 0, "other_shifts_within_0.1_eV_of_zero_in_one_or_more": 2, "their_mean_span": "0.19 eV, or 49% of the shifts' mean size"}, "clean_face's_top_atoms'_binding_energies_in_r²SCAN_eV": ["Ir bonded to 9 Ir, 0.0 Å deep: 60.34", "Ir bonded to 12 Ir, 2.2 Å deep: 60.96"], "structure": {"about": "In Å, with z along the outward normal. The atoms with lines are numbered, and the rest of the species and the slab's nearest atoms follow.", "cell_ang": [[10.844, 0.0, 0.0], [-5.422, 9.391, 0.0], [0.0, 0.0, 23.0]], "atoms": ["Ta1 0.00 0.00 0.00", "N2 2.28 -4.03 -0.26", "C3 1.34 -4.85 0.45", "N4 -1.97 -1.21 -0.09", "N5 0.34 -0.98 1.74", "C6 2.00 2.46 0.48", "Ir7 0.68 -1.31 -2.26", "Ir8 -2.07 -1.29 -2.22", "C -1.88 -2.56 0.48", "C -3.16 -0.60 0.51", "H -2.75 -3.16 0.19", "H -0.99 -3.06 0.12", "H -1.85 -2.50 1.58", "H -3.36 0.38 0.08", "H -3.02 -0.50 1.59", "H -4.04 -1.23 0.32", "C 3.51 -3.67 0.40", "H 3.47 -3.92 1.47", "H 3.72 -2.60 0.30", "H 4.38 -4.19 -0.05", "H 0.35 -4.38 0.50", "H 1.69 -5.06 1.47", "H 1.18 -5.82 -0.07", "C -1.95 2.34 0.85", "N -0.84 1.46 1.11", "C -0.30 1.86 2.41", "H -2.39 2.17 -0.13", "H -1.62 3.38 0.89", "H -2.73 2.21 1.62", "H -0.02 2.92 2.38", "H 0.57 1.28 2.69", "H -1.07 1.75 3.20", "C -0.36 -1.05 3.00", "C 1.44 -1.91 1.73", "H -1.28 -0.46 2.97", "H 0.26 -0.68 3.83", "H -0.63 -2.08 3.24", "H 1.10 -2.91 2.05", "H 1.84 -2.01 0.72", "H 2.25 -1.61 2.41", "N 1.98 1.09 -0.05", "C 3.16 0.44 0.54", "H 1.11 3.01 0.16", "H 2.06 2.44 1.57", "H 2.88 3.00 0.10", "H 4.07 1.00 0.28", "H 3.06 0.42 1.64", "H 3.28 -0.57 0.16", "Ir 2.02 -3.67 -2.18", "Ir 2.03 1.07 -2.19", "Ir -4.79 3.37 -2.39", "Ir -6.09 -3.65 -2.40", "Ir -2.05 -5.97 -2.38", "Ir -3.43 1.07 -2.40", "Ir -0.70 -3.66 -2.38", "Ir -2.04 3.38 -2.41", "Ir -4.77 -5.97 -2.39", "Ir 3.38 -1.29 -2.38", "Ir -0.73 1.09 -2.31", "Ir -3.42 -3.64 -2.39", "Ir -4.78 -1.30 -2.39", "Ir 1.99 -0.51 -4.52", "Ir -6.11 1.05 -2.38", "Ir 0.67 -2.86 -4.53", "Ir -0.70 -0.51 -4.50", "Ir -2.04 -2.83 -4.53", "Ir -3.39 -0.52 -4.54"]}, "run_times": ["the ground state of a slab in VASP, in PBEsol and then RPBE and then r²SCAN (110 atoms): 3,489 s on 16 vCPUs (AMD EPYC).", "a core hole of a slab in VASP, in PBEsol and then RPBE and then r²SCAN, 8 runs (110 atoms): 1,950 to 3,768 s each on 16 vCPUs (AMD EPYC, Intel Xeon)."]}